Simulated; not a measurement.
{"formula": "RhPdSn6", "space_group": "C2/m", "property": "Bader charges", "method": {"name": "r²SCAN, with Bader's analysis of the density", "program": "our DFT code", "known_error": "In our tests on over 100 crystals, our DFT code's and VASP's mean charges of an element differed by 0.01 e in the median, and by about 0.3 e at most, in perchlorates, where our DFT code's match a calculation with all the electrons."}, "notes": ["Sites are numbered by element in the order of the structure's list, and are given only where an element's atoms differ by 0.05 e or more.", "A Bader charge is not an oxidation state: in a salt it's usually smaller, and in an alloy it also counts how the atoms share the space.", "Our own script averages the atoms' charges, and gives any maximum of the density on a bond between two like atoms of a non-metal or metalloid to those atoms.", "Electrons between the atoms, as in an electride, count as an atom's unless the density has a maximum there.", "The values leave out spin–orbit coupling.", "The remaining notes are on the crystal's structure and ground state.", "r²SCAN puts grey tin, the reference for Sn, about 0.1 eV per atom too far below white tin, the metal (against the real difference in Mehl et al., arXiv:2010.07168). So a metal's formation energy can be about 0.1 eV too high for each Sn atom, as our fit to measured intermetallics also finds, with a wide scatter. That changes its energy above the hull only where elemental Sn is a competing phase."], "structure": {"cell": {"a": 13.327, "b": 4.541, "c": 7.864, "beta": 126.33}, "sites": [["Rh", "2a", 0, 0, 0], ["Pd", "2d", 0, 0.5, 0.5], ["Sn", "4i", 0.0944, 0, 0.7645], ["Sn", "4i", 0.2489, 0, 0.257], ["Sn", "4i", 0.4121, 0, 0.748]], "relaxed_in": "r²SCAN", "starting_structure": "a calculated one from the Alexandria database"}, "values": {"mean_charges_e": {"Rh": -0.85, "Pd": -0.75, "Sn": 0.27}, "charges_of_unlike_sites_e": {"Sn1": 0.24, "Sn2": 0.31, "Sn3": 0.25}, "mean_basin_volumes_Å3": {"Rh": 20.4, "Pd": 20.3, "Sn": 25.2}}, "ground_state": {"method": "r²SCAN", "program": "our DFT code", "energy_above_hull_meV_per_atom": 84, "magnetic_order": "none"}, "run_times": {"this_property": ["Our DFT code, r²SCAN single point with Bader charges (8 atoms, 540 k-points): 12 s on 16 vCPUs (AMD EPYC)."]}}